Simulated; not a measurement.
{"formula": "Bi3Mg2Nb3O14", "space_group": "R-3m", "property": "Bader charges", "method": {"name": "r²SCAN, with Bader's analysis of the density", "program": "our DFT code", "known_error": "In our tests on over 100 crystals, our DFT code's and VASP's mean charges of an element differed by 0.01 e in the median, and by about 0.3 e at most, in perchlorates, where our DFT code's match a calculation with all the electrons."}, "notes": ["Sites are numbered by element in the order of the structure's list, and are given only where an element's atoms differ by 0.05 e or more.", "A Bader charge is not an oxidation state: in a salt it's usually smaller, and in an alloy it also counts how the atoms share the space.", "Our own script averages the atoms' charges, and gives any maximum of the density on a bond between two like atoms of a non-metal or metalloid to those atoms.", "The values leave out spin–orbit coupling.", "The remaining notes are on the crystal's structure and ground state.", "With spin–orbit coupling a gap in r²SCAN is usually too narrow, so it needn't be nearer the real one than the gap without."], "structure": {"cell": {"a": 7.447, "c": 17.601}, "sites": [["Bi", "9d", 0.5, 0, 0.5], ["Mg", "3a", 0, 0, 0], ["Mg", "3b", 0, 0, 0.5], ["Nb", "9e", 0.5, 0, 0], ["O", "6c", 0, 0, 0.1109], ["O", "18h", 0.1307, 0.8693, 0.6858], ["O", "18h", 0.1444, 0.8556, 0.4434]], "relaxed_in": "r²SCAN", "starting_structure": "a calculated one from the Materials Project"}, "values": {"mean_charges_e": {"Bi": 2.03, "Mg": 1.78, "Nb": 2.91, "O": -1.31}, "charges_of_unlike_sites_e": {"O1": -1.39, "O2": -1.3, "O3": -1.31}, "mean_basin_volumes_Å3": {"Bi": 17.1, "Mg": 5.3, "Nb": 8.8, "O": 13.8}}, "ground_state": {"method": "r²SCAN", "program": "our DFT code", "energy_above_hull_meV_per_atom": 68, "magnetic_order": "none"}, "notes_on_the_results": {"notes": ["The remaining notes are on the crystal's structure and ground state.", "Without spin–orbit coupling, a wide gap in r²SCAN of an oxide of Bi is typically within about 10% of the measured edge of absorption."]}, "run_times": {"this_property": ["Our DFT code, r²SCAN single point with Bader charges (22 atoms, 5×5×5 k-mesh): 22 s on 4 vCPUs (AMD EPYC)."]}}